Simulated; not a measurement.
{"formula": "Nd10OSe14", "space_group": "I4_1/acd", "property": "relaxed structure and ground state", "method": {"name": "optB86b-vdW", "program": "VASP 6.6.1", "in_general": "The crystal is relaxed with density functional theory in VASP, a plane-wave PAW code, using optB86b-vdW, a nonlocal van der Waals functional, with spin. DFT starts from a learned potential's guess (PET-MAD or PET-OMat) where that lies near the starting structure, and from the starting structure too where the guess goes far. A few collinear magnetic orders are tried wherever a moment survives, and the relaxation keeps the starting symmetry unless such an order lowers it. All this is at 0 K, for perfectly ordered crystals, without zero-point energy, spin–orbit coupling or a Hubbard U. VASP gives the energies, forces and stresses, and our own optimiser moves the atoms and the cell, with the stress corrected for the finite cutoff.", "caveats": ["Holding 4f in the core can leave false steps in formation energy against La and Lu, which keep it in the valence. We haven't measured them in optB86b-vdW. A frozen 4f shell overstates the lanthanides' contraction. In our r²SCAN tests against measured cells, insulators' volumes were typically 2% too large with Pr or Nd and 1 to 2% too small with Dy to Tm, against 0.5% too large with Y, La or Lu.", "Our PAW files hold the 4f electrons of Nd in the core, as those of a trivalent ion, so its 4f moments and levels are left out unless a method treats that shell by name."]}, "notes": ["Nd is calculated as trivalent, with its 4f electrons held in the core, so their moment and levels are left out.", "Holding 4f in the core can leave false steps in formation energy against La and Lu, which keep it in the valence. We haven't measured them in optB86b-vdW. A frozen 4f shell overstates the lanthanides' contraction. In our r²SCAN tests against measured cells, insulators' volumes were typically 2% too large with Pr or Nd and 1 to 2% too small with Dy to Tm, against 0.5% too large with Y, La or Lu."], "structure": {"origin_choice": 2, "cell": {"a": 15.638, "c": 20.668}, "sites": [["Nd", "16f", 0.1327, 0.3827, 0.125], ["Nd", "32g", 0.004, 0.1211, 0.8097], ["Nd", "32g", 0.131, 0.0265, 0.0475], ["O", "8a", 0, 0.25, 0.375], ["Se", "16e", 0.3563, 0, 0.25], ["Se", "32g", 0.0215, 0.1188, 0.5019], ["Se", "32g", 0.0391, 0.0705, 0.1716], ["Se", "32g", 0.1575, 0.0701, 0.9075]], "relaxed_in": "optB86b-vdW", "starting_structure": "a measured one from the Crystallography Open Database", "before_relaxation": {"space_group": "I4_1/acd", "origin_choice": 2, "cell": {"a": 15.598, "c": 20.629}, "sites": [["Nd", "16f", 0.1338, 0.3838, 0.125], ["Nd", "32g", 0.0046, 0.1208, 0.8093], ["Nd", "32g", 0.1296, 0.0269, 0.0474], ["O", "8a", 0, 0.25, 0.375], ["Se", "16e", 0.354, 0, 0.25], ["Se", "32g", 0.0225, 0.1188, 0.5024], ["Se", "32g", 0.0388, 0.0706, 0.1716], ["Se", "32g", 0.157, 0.0711, 0.9073]]}}, "values": {"volume_Å3_per_atom": 25.27, "density_g_per_cm3": 6.74, "formation_energy_eV_per_atom": -2.066, "band_gap_eV": 1.38, "least_direct_gap_eV": 1.41, "magnetic_order_without_4f_moments": "none"}, "measured": ["The calculation began from the structure of COD 1508489 (Weber et al., Crystals, 2012, doi:10.3390/cryst2031136)."], "notes_on_the_results": {"notes": ["Relaxed Nd₁₀OSe₁₄: space group I4_1/acd, 100 atoms in the primitive cell, 25.27 Å³ per atom, 6.74 g/cm³", "Neighbours: Nd1 has 8 Se at 2.95 to 3.17 Å. Nd2 has 1 O at 2.43 Å and 7 Se at 2.90 to 3.41 Å [1 more Se at 3.99 Å]. Nd3 has 8 Se (7 at 2.94 to 3.05 and 1 at 3.50 Å) and 1 Nd at 3.80 Å. O has 4 Nd at 2.43 Å. Se1 has 6 Nd (2 at 2.96, 2 at 3.14 and 2 at 3.17 Å). Se2 has 5 Nd at 2.90 to 3.41 Å. Se3 has 5 Nd at 2.95 to 3.10 Å. Se4 has 6 Nd at 2.99 to 3.50 Å.", "Formation energy: −2.066 eV per atom, from double hcp Nd (space group P6_3/mmc), O₂ molecules and trigonal Se (space group P3_121).", "Magnetism: no moments survive from a start with parallel spins. Nd's 4f moment is left out, since its 4f electrons are held in the core.", "Band gap (optB86b-vdW): 1.38 eV, indirect, from Γ to a point near k = (0, 0, 0.33). At their nearest, the two edges' k-points lie 0.10 Å⁻¹ apart. The least direct gap is 1.41 eV, at Γ. Here k is in the reciprocal axes of the conventional cell."]}, "run_times": {"this_calculation": ["The learned potential PET-OMat, first guess at the structure, which DFT may not use (100 atoms): 11 s on 4 vCPUs (AMD EPYC).", "VASP, optB86b-vdW single point, 2 runs (100 atoms): 32 min (2×2×2 k-mesh) and 45 min (4 k-points, spin-polarised, light settings) on 32 vCPUs (AMD EPYC).", "The learned potential PET-OMat, finite-difference Hessian to precondition DFT's relaxation (100 atoms): 15 s on 4 vCPUs (AMD EPYC).", "VASP, optB86b-vdW relaxation (100 atoms, 4 k-points, 3 steps): 87 min on 32 vCPUs (AMD EPYC).", "VASP, optB86b-vdW single point with band energies (100 atoms, 4 k-points, bands at 39 k-points): 3.0 h on 32 vCPUs (AMD EPYC).", "Together these used 184 vCPU-hours."]}}